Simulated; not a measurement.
{"formula": "Ni6In2C", "space_group": "P4/mmm", "property": "orbital make-up of the electronic states", "method": {"name": "r²SCAN, with Löwdin's projections of the states", "program": "our DFT code", "known_error": "In our tests on 61 crystals, our DFT code and VASP agreed within 0.05 eV on a centre and 1 point on a share nine times in ten, but another choice of orbitals often changes a share by 10 to 60% of itself, and typically moves a centre by 0.1 eV, or by 0.3 for an early metal's d and 0.7 for a metal's p."}, "notes": ["Our DFT code projects the states on free atoms' orbitals, made orthogonal by Löwdin's method, and our own script averages over energy, so counts and shares are approximate.", "A shell's centre is the mean energy of the middle 80% of its filled states, over all its element's atoms, and its marks are the means around their 10% and 90% points. Its count includes its share of the bonds, so a formally empty shell has one too.", "Energies are from the Fermi level, and states are counted down to −12 eV, or −17 for In 5s, In 5p and C 2p. A shell may have gaps between its marks, so its centre is a mean and needn't be a level. Weight in a distant band can pull a mark far out, and the centre too.", "Densities of states are of both spins, and are converged to about 5%, except beside narrow peaks and in dips. Those at the Fermi level are averaged over about 0.1 eV, so beside a steep edge they take in its tail.", "The rest of the states lies in shells that aren't named, such as most elements' outer s, or in no orbital, as between the atoms. Most metals' empty p shells aren't projected on, so their neighbours' counts and shares take in part of that weight.", "These states are calculated without spin–orbit coupling, which would split In 5p."], "caution": "The crystal's structure or ground state is in some doubt; see the notes after the results.", "values": {"filled_shells": {"Ni 3d": {"electrons_per_atom": 8.8, "centre_eV": -2.08, "lower_mark_eV": -4.0, "upper_mark_eV": -0.9}, "In 5s": {"electrons_per_atom": 1.2, "centre_eV": -6.97, "lower_mark_eV": -9.0, "upper_mark_eV": -3.2}, "In 5p": {"electrons_per_atom": 2.4, "centre_eV": -4.14, "lower_mark_eV": -7.7, "upper_mark_eV": -1.7}, "C 2p": {"electrons_per_atom": 3.5, "centre_eV": -5.95, "lower_mark_eV": -8.0, "upper_mark_eV": -2.8}}, "states_at_the_fermi_level_per_eV_per_atom": 0.67, "mean_states_per_eV_per_atom_in_ranges_from_the_fermi_level": {"−1.5 to 0 eV": 1.39, "−0.3 to 0 eV": 0.55, "0 to 0.3 eV": 0.67, "0 to 1.5 eV": 0.37}, "shares_at_the_fermi_level_percent": {"Ni 3d": 77, "In 5p": 9, "C 2p": 7, "In 5s": 2, "the rest": 6}, "states_at_the_fermi_level_per_eV_per_atom_of_its_element": {"Ni 3d": 0.78, "In 5s": 0.047, "In 5p": 0.26, "C 2p": 0.43}}, "structure": {"cell": {"a": 3.81, "c": 7.398}, "sites": [["Ni", "2e", 0, 0.5, 0.5], ["Ni", "2f", 0, 0.5, 0], ["Ni", "2g", 0, 0, 0.254], ["In", "2h", 0.5, 0.5, 0.2603], ["C", "1a", 0, 0, 0]], "relaxed_in": "r²SCAN", "starting_structure": "a calculated one from the Materials Project"}, "ground_state": {"method": "r²SCAN", "program": "our DFT code", "energy_above_hull_meV_per_atom": 50, "magnetic_order": "ferromagnetic", "kind_of_order_is_decided_in_this_method": false}, "notes_on_the_results": {"notes": ["Within 1.5 eV of the Fermi level the density of states, per eV and atom and averaged over about 0.1 eV, is highest (2.59) at −1.25 eV. It stays above half of that from −2.68 to −0.78 eV, which reaches beyond those 1.5 eV. Within 1.5 eV of the Fermi level it is lowest (0.15) at +1.10 eV.", "The remaining notes are on the crystal's structure and ground state.", "The crystal lies 50 meV per atom above another structure of this formula, one built by analogy with a form of Ni₆In₂N, in space group Fm-3m.", "The magnetic order is undecided, since the lowest states are too close to rank with confidence. DFT often gives a metal weak moments that the real one lacks, so this one's may not be real."]}, "run_times": {"this_property": ["Our DFT code, r²SCAN single point with density of states (9 atoms, 405 k-points, 2,601-point k-mesh for the density of states, spin-polarised): 32 s on 16 vCPUs (AMD EPYC)."]}}